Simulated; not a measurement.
{"formula": "Na3Mg2IrO6", "space_group": "C2/m", "property": "a calculation that gave no result", "of": {"calculation": "magnetocrystalline anisotropy", "settings": {"functional": "r2SCAN", "self-consistent": false}}, "method": {"name": "magnetocrystalline anisotropy, for the crystal as relaxed in r²SCAN", "program": "dft"}, "notes": ["The remaining notes are on the crystal's structure and ground state.", "The ground state's two gaps alone don't show whether spin–orbit coupling has inverted the bands.", "With spin–orbit coupling a gap in r²SCAN is usually too narrow, unless the bands are inverted, so it needn't be nearer the real one than the gap without.", "The magnetic orders were compared without spin–orbit coupling, which is strong on Ir, and can change which is lowest.", "r²SCAN can choose the wrong magnetic order, or give one to a crystal that really has none."], "caution": "The crystal's structure or ground state is in some doubt; see the notes after the results.", "structure": {"cell": {"a": 5.253, "b": 9.212, "c": 5.588, "beta": 108.35}, "sites": [["Na", "2a", 0, 0, 0], ["Na", "4g", 0, 0.3291, 0], ["Mg", "4h", 0, 0.1694, 0.5], ["Ir", "2d", 0, 0.5, 0.5], ["O", "4i", 0.2546, 0, 0.6995], ["O", "8j", 0.2281, 0.3393, 0.7052]], "relaxed_in": "r²SCAN", "starting_structure": "a calculated one from the Open Quantum Materials Database"}, "ground_state": {"method": "r²SCAN", "program": "dft", "energy_above_hull_meV_per_atom": 1, "magnetic_order": "antiferromagnetic"}, "notes_on_the_results": {"notes": ["The anisotropy is not settled, since second variation couldn't be solved, and self-consistent runs alone aren't made for an order of so low a symmetry. The finest k-mesh has 75 points, with a smearing of 0.05 eV.", "The remaining notes are on the crystal's structure and ground state.", "Without a U, the gap in r²SCAN of a compound with moments on an open d shell can be several times too narrow.", "By the formula's charges, its Ir has four 5d electrons, and in an octahedron spin–orbit coupling usually leaves such an ion with no moment (J = 0). So the real crystal may well have no moments on Ir, and no order of them. In our tests K₂OsBr₆ and Ba₂YIrO₆ kept their moments even with the coupling, though both are really non-magnetic (Warzanowski et al., doi:10.1103/PhysRevB.108.125120, 2023; and Hammerath et al., arXiv:1707.06027, 2017)."]}, "run_times": {"this_calculation": ["r²SCAN single point with force-theorem magnetic anisotropy, stopped by an error (24 atoms, 75 k-points, spin-polarised): 38 s on 16 vCPUs (Intel Xeon).", "r²SCAN single point (24 atoms, 75 k-points, spin-polarised): 6 s on 16 vCPUs (AMD EPYC).", "pymatgen, Ewald sums of magnetic dipoles: 1 s on 4 vCPUs (AMD EPYC).", "Together these used 12 vCPU-minutes."]}}